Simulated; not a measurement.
{"formula": "Pd12Sn3Si", "space_group": "P4/mmm", "property": "Bader charges", "method": {"name": "r²SCAN, with Bader's analysis of the density", "program": "our DFT code", "known_error": "In our tests on over 100 crystals, our DFT code's and VASP's mean charges of an element differed by 0.01 e in the median, and by about 0.3 e at most, in perchlorates, where our DFT code's match a calculation with all the electrons."}, "notes": ["Sites are numbered by element in the order of the structure's list, and are given only where an element's atoms differ by 0.05 e or more.", "A Bader charge is not an oxidation state: in a salt it's usually smaller, and in an alloy it also counts how the atoms share the space.", "Our own script averages the atoms' charges, and gives any maximum of the density on a bond between two like atoms of a non-metal or metalloid to those atoms.", "Electrons between the atoms, as in an electride, count as an atom's unless the density has a maximum there.", "The values leave out spin–orbit coupling."], "values": {"mean_charges_e": {"Pd": -0.27, "Sn": 0.87, "Si": 0.61}, "charges_of_unlike_sites_e": {"Pd1": -0.3, "Pd2": -0.15, "Pd3": -0.31, "Pd4": -0.29, "Pd5": -0.25}, "mean_basin_volumes_Å3": {"Pd": 15.8, "Sn": 15.5, "Si": 12.5}}, "structure": {"cell": {"a": 3.97, "c": 15.795}, "sites": [["Pd", "1a", 0, 0, 0], ["Pd", "1b", 0, 0, 0.5], ["Pd", "2g", 0, 0, 0.256], ["Pd", "4i", 0, 0.5, 0.1278], ["Pd", "4i", 0, 0.5, 0.385], ["Sn", "1c", 0.5, 0.5, 0], ["Sn", "2h", 0.5, 0.5, 0.2554], ["Si", "1d", 0.5, 0.5, 0.5]], "relaxed_in": "r²SCAN", "starting_structure": "a calculated one from the Alexandria database"}, "ground_state": {"method": "r²SCAN", "program": "our DFT code", "energy_above_hull_meV_per_atom": 60, "magnetic_order": "none"}, "run_times": {"this_property": ["Our DFT code, r²SCAN single point with Bader charges (16 atoms, 864 k-points): 36 s on 16 vCPUs (Intel Xeon)."]}}